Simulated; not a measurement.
{"formula": "LaYC3", "space_group": "I2_13", "property": "orbital make-up of the electronic states", "method": {"name": "r²SCAN, with Löwdin's projections of the states", "program": "our DFT code", "known_error": "In our tests on 61 crystals, our DFT code and VASP agreed within 0.05 eV on a centre and 1 point on a share nine times in ten, but another choice of orbitals often changes a share by 10 to 60% of itself, and typically moves a centre by 0.1 eV, or by 0.3 for an early metal's d and 0.7 for a metal's p."}, "notes": ["Our DFT code projects the states on free atoms' orbitals, made orthogonal by Löwdin's method, and our own script averages over energy, so counts and shares are approximate.", "A shell's centre is the mean energy of the middle 80% of its filled states, over all its element's atoms, and its marks are the means around their 10% and 90% points. Its count includes its share of the bonds, so a formally empty shell has one too.", "Energies are from the Fermi level, and states are counted down to −12 eV, or −17 for La 5d, Y 4d and C 2p. A shell may have gaps between its marks, so its centre is a mean and needn't be a level. Weight in a distant band can pull a mark far out, and the centre too.", "Densities of states are of both spins, and are converged to about 5%, except beside narrow peaks and in dips. Those at the Fermi level are averaged over about 0.1 eV, so beside a steep edge they take in its tail.", "The rest of the states lies in shells that aren't named, such as most elements' outer s, or in no orbital, as between the atoms. Most metals' empty p shells aren't projected on, so their neighbours' counts and shares take in part of that weight.", "The d shells of La and Y are wide enough to take in part of the neighbours' states, so their weight in the filled states and at the Fermi level can be too high.", "The f shell of La is empty in the free atom, so its count is mixed in from other states, and its weight in the filled states and at the Fermi level depends much on the projection."], "values": {"filled_shells": {"La 5d": {"electrons_per_atom": 2.0, "centre_eV": -3.33, "lower_mark_eV": -9.3, "upper_mark_eV": -0.3}, "La 4f": {"electrons_per_atom": 0.2, "centre_eV": -2.53, "lower_mark_eV": -6.3, "upper_mark_eV": -0.2}, "Y 4d": {"electrons_per_atom": 1.8, "centre_eV": -2.84, "lower_mark_eV": -8.0, "upper_mark_eV": -0.3}, "C 2p": {"electrons_per_atom": 3.0, "centre_eV": -4.71, "lower_mark_eV": -9.5, "upper_mark_eV": -2.0}}, "states_at_the_fermi_level_per_eV_per_atom": 0.32, "mean_states_per_eV_per_atom_in_ranges_from_the_fermi_level": {"−1.5 to 0 eV": 0.4, "−0.3 to 0 eV": 0.5, "0 to 0.3 eV": 0.49, "0 to 1.5 eV": 0.44}, "shares_at_the_fermi_level_percent": {"C 2p": 36, "La 5d": 26, "Y 4d": 23, "La 4f": 7, "the rest": 7}, "states_at_the_fermi_level_per_eV_per_atom_of_its_element": {"La 5d": 0.42, "La 4f": 0.11, "Y 4d": 0.38, "C 2p": 0.2}}, "structure": {"cell": {"a": 8.546}, "sites": [["La", "8a", 0.3034, 0.3034, 0.3034], ["Y", "8a", 0.0499, 0.0499, 0.0499], ["C", "12b", 0.2862, 0, 0.25], ["C", "12b", 0.4412, 0, 0.25]], "relaxed_in": "r²SCAN", "starting_structure": "a calculated one from the Materials Project"}, "ground_state": {"method": "r²SCAN", "program": "our DFT code", "energy_above_hull_meV_per_atom": 82, "magnetic_order": "none"}, "notes_on_the_results": {"notes": ["Within 1.5 eV of the Fermi level the density of states, per eV and atom and averaged over about 0.1 eV, is highest (0.68) at −0.25 eV. It stays above half of that from −0.78 to −0.08 eV. Unaveraged, it is under 0.002, as in a gap or a very light band, from about −3.39 to −1.24 eV."]}, "run_times": {"this_property": ["Our DFT code, r²SCAN single point with density of states (20 atoms, 6×6×6 k-mesh, 11×11×11 k-mesh for the density of states): 39 s on 16 vCPUs (AMD EPYC)."]}}